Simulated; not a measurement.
{"formula": "Ta2NbTe6", "space_group": "C2/m", "property": "optical response and colour of a metal", "method": {"name": "r²SCAN+rVV10", "program": "dft", "known_error": "In our tests on 21 metals, its reflectance near 633 nm missed the measured one by 4 percentage points in the median, but by 19 to 28 in copper, TiN and AuAl₂, and in an earlier test by 38 in VN."}, "notes": ["The spectrum is that of independent particles, without local fields or spin–orbit coupling. The free electrons' damping isn't calculated, but taken as 0.1 eV. The transitions between bands are smeared by 0.1 eV, and their lifetimes, which would smooth peaks and dips, are left out.", "A reflectance is a flat surface's at normal incidence, and the colour is that of its mirror reflection in daylight. They and ε are means over polarisations. The film is free-standing and has that mean ε, and the sunlight is AM1.5G. The sphere is far smaller than the wavelength, and a value for a range is a mean over photon energy. The dip is the lowest clear local minimum from 390 to 750 nm, and its place is only rough.", "Local fields would change ε most for light polarised perpendicular to its layers.", "The lowest plasmon is taken as the first energy at which ε₁ rises through zero with an ε₂ under 2, or under 5 if that zero is sharp. The strongest peak of energy loss can lie far higher. Over 8 eV ε₁ often grazes zero, so the plasmon can be many eV wide, and another zero could have counted. Its energy hasn't been tested against measurement."], "values": {"unscreened_plasma_energy_of_free_electrons_eV": 2.19, "least_unscreened_plasma_energy_over_polarisations_eV": 1.21, "polarisation_of_plasmon_and_onset": "in the direction in which the crystal conducts best", "lowest_plasmon_eV": 18.46, "interband_onset_eV": null, "reflectance_percent": {"450 nm": 36, "550 nm": 38, "633 nm": 39, "650 nm": 39}, "permittivity_at_633_nm": {"ε1": 7.7, "ε2": 12}, "dip_in_reflectance": {"wavelength_nm": 400, "reflectance_percent": 35}, "interband_ε2": {"0.5 eV": 34, "0.75 eV": 19, "1 eV": 11, "1.25 eV": 7.9, "1.5 eV": 8.0, "2 eV": 12, "3 eV": 8.6, "5 eV": 11}, "colour_CIELAB": {"L*": 68, "a*": 0, "b*": 3, "C*": 3}, "sunlight_absorbed_by_an_opaque_piece_percent": 59, "daylight_through_a_10_nm_film_percent": 38, "width_of_hyperbolic_range_eV": 0.0, "absorption_of_a_small_sphere_in_water_um2_per_um3": {"400 to 700 nm": 12, "700 to 1350 nm": 6.7}, "mean_interband_ε2_from_800_to_2500_nm": 14}, "structure": {"cell": {"a": 17.715, "b": 3.645, "c": 8.175, "beta": 110.88}, "sites": [["Ta", "4i", 0.3555, 0, 0.7165], ["Nb", "2a", 0, 0, 0], ["Te", "4i", 0.1689, 0, 0.0569], ["Te", "4i", 0.1785, 0, 0.5649], ["Te", "4i", 0.4903, 0, 0.2594]], "relaxed_in": "r²SCAN+rVV10", "starting_structure": "a calculated one from the Alexandria database"}, "ground_state": {"method": "r²SCAN+rVV10", "program": "dft", "energy_above_hull_meV_per_atom": 7, "magnetic_order": "none"}, "notes_on_the_results": {"notes": ["The free electrons' plasma energy is 2.19 eV (3.3 along b, 1.3 nearly perpendicular to the ab plane and 1.2 at 10° from a). The plasmon is given for light polarised in the direction in which the crystal conducts best. That polarisation's ε₁ first rises through zero at 1.49 eV, but with an ε₂ of 7.1 that is too damped to count as a plasmon. The lowest zero that is sharp, or has little loss, is the plasmon at 18.46 eV.", "Up to 8 eV, the mean ε₂ of the transitions between bands has local peaks of 13 at 1.9 eV and 13 at 4.5 eV. For light polarised in the direction in which the crystal conducts best, the ε₂ of the transitions between bands is already over 1 at 0.3 eV, the lowest energy that is looked at, so no onset is given. A clear window, in which it stays under 1 just above the plasmon, is looked for only where the plasmon lies under 5 eV.", "At 633 nm, by axis, ε is 5.3 + 11i along b, 7.8 + 18i nearly perpendicular to the bc plane and 10 + 8.4i at 5° from c. Depending on the polarisation, the reflectance runs from 29 to 50%, a contrast of 21 points.", "Between 0.5 and 5 eV, a small sphere of it in water absorbs with its most prominent peak at 1.44 eV, where its cross-section for each volume is 8.7 μm² per μm³ and ε is −1.2 + 7.6i for the polarisation that absorbs most. By 5 eV that cross-section has risen further, to 43. The sphere's plasmon needs ε₁ near −3.5 and a small ε₂.", "From 4.73 eV to 6.87 eV, ε₁ is negative for one polarisation and positive for another, and that is the widest of several such stretches. But to count as hyperbolic it has to be larger in size than ε₂ in both, and no such range is 0.05 eV wide. Within that stretch it comes nearest at 5.75 eV, where ε is −2.0 + 6.2i at 47° from a and 2.7 + 8.3i at 26° from c."]}, "run_times": {"this_property": ["r²SCAN+rVV10 single point with independent-particle optics (9 atoms, 288 k-points, 151 bands, k·p interpolation between the k-points): 56 s on 16 vCPUs (AMD EPYC)."]}}